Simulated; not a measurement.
{"formula": "Mn2B", "space_group": "I4/mcm", "property": "relaxed structure and ground state", "method": {"name": "PBEsol", "program": "dft", "in_general": "The crystal is relaxed with density functional theory in a plane-wave PAW code, using PBEsol, a GGA functional, with spin. DFT starts from a learned potential's guess (PET-MAD or PET-OMat) where that lies near the starting structure, and from the starting structure too where the guess goes far. A few collinear magnetic orders are tried wherever a moment survives, and the relaxation keeps the starting symmetry unless such an order lowers it. All this is at 0 K, for perfectly ordered crystals, without zero-point energy, spin–orbit coupling, a Hubbard U or long-range dispersion forces."}, "values": {"volume_Å3_per_atom": 8.52, "density_g_per_cm3": 7.84, "formation_energy_eV_per_atom": -0.443, "band_gap_eV": 0.0, "magnetic_order": "antiferromagnetic", "net_spin_moment_μB_per_formula_unit": 0.0, "largest_atomic_spin_moment_μB": 0.55}, "structure": {"cell": {"a": 5.011, "c": 4.072}, "sites": [["Mn", "8h", 0.1588, 0.6588, 0], ["B", "4a", 0, 0, 0.25]], "relaxed_in": "PBEsol", "starting_structure": "a measured one from the Crystallography Open Database", "before_relaxation": {"space_group": "I4/mcm", "cell": {"a": 5.148, "c": 4.208}, "sites": [["Mn", "8h", 0.163, 0.663, 0], ["B", "4a", 0, 0, 0.25]]}}, "measured": ["Measured at an unlisted temperature: a = 5.148 Å and c = 4.208 Å (Acta Chemica Scandinavica, 1950; COD 1511237). The relaxed volume is 8.3% smaller. In the measured cell, the relaxed fractional coordinates put every atom within 0.04 Å of its measured place."], "notes_on_the_results": {"notes": ["Relaxed Mn₂B: space group I4/mcm, 6 atoms in the primitive cell, 8.52 Å³ per atom, 7.84 g/cm³", "Neighbours: Mn has 4 B at 2.14 Å and 11 Mn at 2.25 to 2.67 Å. B has 2 B at 2.04 Å and 8 Mn at 2.14 Å.", "Formation energy: −0.443 eV per atom, from α-Mn (space group I-43m, taken as ferrimagnetic, unlike the real metal) and α-rhombohedral B (space group R-3m).", "Magnetism: undecided, since the lowest states are too close to rank with confidence. The results here are for one of them, which is antiferromagnetic, with no net moment. Spins are opposed in all of the Mn–Mn pairs at 2.25 Å and in all at 2.41 Å. The spins form alternating (110) layers, 1.3 to 2.3 Å apart. The moments within atomic spheres, whose radii are about 0.4 of each atom's shortest bond and so grow with it, are Mn ±0.55 and 0.00 μB. DFT often gives a metal weak moments that the real one lacks, so these may not be real.", "This is the lowest state found from 17 collinear starts. On the structure relaxed from parallel spins, rougher runs with fewer k-points give the states these energies in meV per magnetic atom, by the share of Mn–Mn pairs that are opposed: this order (all at 2.25 Å), −2.2; all at 2.25 Å and half at 2.58 Å, −1.9; no moments, 0. With each relaxed and with the full k-points, this state lies 2.4 meV per magnetic atom below the state without moments. The atoms that count as magnetic here are half of the Mn.", "Band gap (PBEsol): none, so it is a metal. The density of states at the Fermi level, averaged over about 0.1 eV, is 0.63 per eV per atom."]}, "run_times": {"this_calculation": ["PBEsol single point, 23 runs: from 3 s (6 atoms, 9×9×9 k-mesh, light settings) to 21 s (6 atoms, 12×12×12 k-mesh, spin-polarised) on 4 vCPUs (AMD EPYC), summing to 2.8 min.", "PBEsol relaxation, 2 runs (6 atoms, 9×9×9 k-mesh): 6 s (7 steps) and 6 s (8 steps) on 4 vCPUs (AMD EPYC).", "PBEsol relaxation, 5 runs (6 atoms, spin-polarised): from 6 s (9×9×9 k-mesh, 10 steps) to 15 s (9×9×9 k-mesh, 8 steps) on 16 vCPUs (AMD EPYC), summing to 50 s.", "PBEsol single point with band energies (6 atoms, 12×12×12 k-mesh, bands at 621 k-points, spin-polarised): 9 s on 16 vCPUs (AMD EPYC).", "Together these used 28 vCPU-minutes."]}}